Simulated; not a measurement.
{"property": "adsorption energy", "adsorbate": "AsH3", "adsorbate_name": "arsine", "adsorbate_formula": "H3As", "surface": "bare Rh(111)", "series": ["Adsorption of the hydrides of Ge, As, Se and Br on bare Rh(111), changing the element", "Adsorption of the hydrides of group 15 on bare Rh(111), changing the element", "Adsorption of the compounds MH3 on bare Rh(111), changing the central atom M", "Adsorption of AsH3 on the close-packed faces of bare metals, changing the metal"], "definition": "The energy of the slab with one adsorbate, less those of the relaxed clean slab and the free adsorbate, so that a negative one means binding. It has no zero-point, thermal or spin–orbit term.", "method": "Plane-wave PAW DFT, with a dipole correction and Gaussian smearing of 0.2 eV, extrapolated to none. r²SCAN+rVV10 relaxed the slabs at a cutoff of 570 eV with a shifted 2×2 mesh, and their energies are single points with a Γ-centred 3×3 mesh. rev-vdW-DF2, vdW-DF2 and RPBE each relaxed the lowest structure and its references again, with no search of its own (so a looser form may be lower in it) and with the slab scaled to its own lattice, at 510 eV (570 for vdW-DF2). The free adsorbate is in a box, at Γ with 0.01 eV of smearing. The DFT code's cutoffs are the middle of a smooth edge, and its single points have its search for lower electronic states. The slab's runs have no spin, though r²SCAN+rVV10 would lower the clean one's free energy at this smearing by 0.10 eV by making it magnetic, which is probably an artefact.", "slab": "The slab was cut from the bulk crystal, with 4 atomic layers. The lowest 2 are held at the bulk's places. Its cell has 64 Rh, and one adsorbate on one side, which is 1.01 per nm².", "search": "The learned potential PET-MAD with D3 and another learned potential proposed poses from 208 starts and 48 further moves. DFT took a few steps in 10 trials, and went on to relax 3. The search was for the whole molecule, and didn't look for its reactions, whose products may lie much lower. Starts were put in contact, so a barrier may lie between the gas and a structure here.", "known_errors": "Against 16 measured energies of NH₃ and small organic molecules on Cu, Ag, Au and Pt, r²SCAN+rVV10 failed our check. It missed them by 0.22 eV on average (31% of their mean), always binding too strongly, and changes between like cases by 0.22 eV (42%). The other methods' errors in the energies were 11% in rev-vdW-DF2, 34% in vdW-DF2 and 55% in RPBE (4 cases). None of those adsorbates had As. Against the RPA on its own structures, on Cu, Ru, Mo and TiN, r²SCAN+rVV10 bound molecules more strongly by 0.42 eV on average (44%, in 38 cases), and atoms and radicals by 0.45 eV (12%, in 17). rev-vdW-DF2 did so by 21% and 13%. In 70 random cases, two searches that were at least as thorough as this one differed by over 0.05 eV in five (by up to 1.2 eV, or about 50%), and in a sixth only one of them found a minimum with the molecule whole. So a lower structure is missed in a few per cent or more. In 25 cases, 1.3 to 2 times the area moved the energy by 0.02 eV on average (1%), and 0.19 at most. On ten metallic faces two more held layers moved CO's and O's energies by 0.06 eV on average (2%), and by 0.13 at most.", "adsorption_energy_eV": {"r²SCAN+rVV10": -1.5, "rev-vdW-DF2": -1.29, "vdW-DF2": -0.82, "RPBE": -0.74}, "agreement": "The 4 functionals agree on the sign. They span 0.76 eV, or 51% of r²SCAN+rVV10's value.", "lower_product_from_another_start": {"about": "So in r²SCAN+rVV10 the whole adsorbate is at best metastable. The barrier to this wasn't calculated and may be high, and other products may lie lower.", "binding": "It is split into As (bonded to the surface's Rh) and 3 × H (bonded to the surface's Rh). Within the adsorbate 3 As–H bonds opened.", "energy_from_the_same_zero_eV": {"r²SCAN+rVV10": -4.48, "rev-vdW-DF2": -4.1, "vdW-DF2": -2.8, "RPBE": -3.27}}, "log10_of_the_desorption_rate_per_s": {"about": "Only an estimate, which takes the binding energy for the barrier. Its prefactor of 1e15 per second is assumed, and could be off by two or three powers of ten. Each 0.1 eV of error in the energy is about another, and r²SCAN+rVV10 mostly binds too strongly, so the true rate is probably higher, and may lie outside the range. A reaction may come first.", "150 °C": {"r²SCAN+rVV10": -3, "range_over_the_functionals": [-3, 6]}, "300 °C": {"r²SCAN+rVV10": 2, "range_over_the_functionals": [2, 8]}}, "in_r²SCAN+rVV10": {"geometry": {"about": "A bond here is a distance within 0.4 Å of the sum of two covalent radii, or 0.3 Å with H.", "binding": "Its As is bonded to 1 Rh of the surface.", "bonds_to_the_surface": {"adsorbate As (which had bonds to 3 H) to surface Rh": {"ang": [2.34], "bond_index_ICOBI": [0.55]}}, "height_of_its_lowest_As_over_the_outermost_Rh_ang": 2.45, "its_most_changed_bonds_free_and_adsorbed_ang": {"As–H": [[1.516, 1.507], [1.516, 1.507], [1.516, 1.507]]}, "angles_free_and_adsorbed_deg": {"at its bonded As": [[91.4, 91.4, 91.5], [98.3, 98.3, 98.3]]}, "largest_move_in_the_slab_but_for_H_ang": {"Rh": 0.12}, "shortest_distance_to_its_periodic_images_ang": 8.77}, "parts_of_the_energy_eV": {"straining_the_slab": 0.06, "straining_the_adsorbate": 0.08, "joining_the_two_in_those_shapes": -1.64}, "rVV10's_term_within_the_whole_eV": -0.27, "bader_charges_e": {"net_on_the_adsorbate's_atoms": 0.27, "at_its_closest_bonds_before_and_after": {"adsorbate As (which had bonds to 3 H)": [0.75, 0.92], "surface Rh": [-0.06, -0.12]}}, "dipole_of_the_free_adsorbate_debye": 0.24, "work_function_clean_and_covered_eV": [5.23, 4.5], "d_band_centre_of_the_clean_site_from_the_fermi_level_eV": {"Rh": -1.91}, "vibrations": {"about": "Harmonic and unscaled. The slab is fixed but for atoms bonded to the adsorbate (unless 6.5 or more times as heavy as their partner), so some modes are partly the slab's. The zero-point change is with all of it fixed. The adsorbed list has only modes with over 12% of their kinetic energy on the adsorbate. Modes against the surface are rough, and those under 100 cm⁻¹ aren't listed.", "free_per_cm": [2204, 2204, 2187, 1021, 1020, 929], "adsorbed_per_cm": [2212, 2212, 2204, 988, 987, 886, 434, 434, 255], "change_of_zero_point_energy_on_adsorption_eV": 0.07}, "structure": {"about": "In Å, from the slab's nearest atom, with z along the outward normal.", "cell_ang": [[10.714, 0.0, 0.0], [-5.357, 9.279, 0.0], [0.0, 0.0, 23.0]], "adsorbate": ["As -0.02 0.01 2.34", "H 1.29 -0.03 3.08", "H -0.65 1.18 3.06", "H -0.73 -1.10 3.07"], "nearest_atoms_of_the_slab": ["Rh 0.00 0.00 0.00", "Rh -1.35 2.34 -0.12", "Rh -1.35 -2.33 -0.12", "Rh 2.70 0.00 -0.12", "Rh -2.70 0.00 -0.12", "Rh 1.35 2.33 -0.12", "Rh 1.35 -2.34 -0.12", "Rh -4.02 -2.32 -0.12", "Rh 0.00 4.64 -0.12", "Rh -4.02 2.32 -0.12"]}}, "as_the_other_functionals_relaxed_it": {"rev-vdW-DF2": {"lattice_longer_by_percent": 0.6, "bond_from_its_As_to_Rh_ang": 2.37}, "vdW-DF2": {"lattice_longer_by_percent": 4.3, "bond_from_its_As_to_Rh_ang": 2.46}, "RPBE": {"lattice_longer_by_percent": 1.7, "bond_from_its_As_to_Rh_ang": 2.39}}, "orbital_levels_from_the_vacuum_eV": {"about": "An empty level within 1.2 eV of the vacuum is left out.", "r²SCAN+rVV10": {"free_adsorbate": {"highest_filled": -7.06}}}, "runs_below": "They are those on the slab with its adsorbate, and any that ran out of memory. The references' had like inputs, and are left out with their warnings. The first steps were stopped after six on purpose, which the DFT code can call a failure.", "run_times": ["relaxations with a learned potential, and not DFT (68 atoms): 21 s on one shared H100.", "search for poses with the learned potential PET-MAD-S 1.6.0 and D3 (68 atoms): 632 s on 16 vCPUs (AMD EPYC).", "r²SCAN+rVV10 first steps from several poses in the DFT code, 4 runs (68 atoms): 171 to 1,361 s each on 8 vCPUs (AMD EPYC, Intel Xeon).", "r²SCAN+rVV10 relaxation (68 atoms): 317 s on 8 vCPUs (Intel Xeon).", "r²SCAN+rVV10 forces at displaced structures, for vibrations, in the DFT code (68 atoms): 3,276 s on 8 vCPUs (Intel Xeon).", "r²SCAN+rVV10 single point, 3 runs (68 atoms): 857 to 1,033 s each on 8 vCPUs (Intel Xeon).", "rev-vdW-DF2 relaxation, 2 runs (68 atoms): 90 to 92 s each on 8 vCPUs (AMD EPYC).", "rev-vdW-DF2 single point, 2 runs (68 atoms): 78 to 155 s each on 8 vCPUs (AMD EPYC, Intel Xeon).", "vdW-DF2 relaxation, 2 runs (68 atoms): 111 to 168 s each on 8 vCPUs (AMD EPYC).", "vdW-DF2 single point, 2 runs (68 atoms): 272 to 277 s each on 8 vCPUs (Intel Xeon).", "RPBE relaxation, 2 runs (68 atoms): 55 to 381 s each on 8 vCPUs (AMD EPYC, Intel Xeon).", "RPBE single point, 2 runs (68 atoms): 80 to 86 s each on 8 vCPUs (AMD EPYC)."]}